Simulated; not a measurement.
{"formula": "Na3Sn2ClF6", "space_group": "R-3c", "property": "an insulator's band gap by Slater's half-occupation idea, a semilocal stand-in for GW", "method": {"name": "the DFT-1/2 method, starting from the crystal as relaxed in r²SCAN", "program": "VASP 6.6.1; Quantum ESPRESSO 7.5 for the free atoms' tabulated potentials", "run_in": "PBEsol-1/2", "in_general": "Ferreira, Marques and Teles's method (2008) adds to PBEsol the change in an atom's potential on losing half an electron, cut off to give the widest gap. It is self-consistent, without spin–orbit coupling. Against Tran and Blaha's measured gaps (2017), ours average 0.3 eV too wide for 32 semiconductors (at worst 1.0), and too narrow for five wide-gap oxides (0.5), seven wide-gap halides (1.0), and copper(I) oxide and halides (0.9). Quantum ESPRESSO's atomic code gives that change in the potential, and VASP the levels. Our own scripts trim the change, add it to the PAW data, choose the shells and radii, and find the band edges.", "caveats": ["Its base functional and its rule for d shells were kept here partly because the alternatives overshot measured gaps further, and this crystal may have been among those compared."]}, "structure": {"cell": {"a": 5.722, "c": 42.993}, "sites": [["Na", "6b", 0, 0, 0], ["Na", "12c", 0, 0, 0.1844], ["Sn", "12c", 0, 0, 0.1081], ["Cl", "6a", 0, 0, 0.25], ["F", "36f", 0.0434, 0.418, 0.3069]], "relaxed_in": "r²SCAN", "starting_structure": "a calculated one from the Materials Cloud three-dimensional crystals database, as copied in the data set Massive Atomic Diversity"}, "values": {"band_gap_in_PBEsol-1/2_in_eV": 4.82, "excess_of_the_least_direct_gap_over_the_band_gap_in_PBEsol-1/2_in_eV": 0.16}, "notes_on_the_results": {"notes": ["Band gap in PBEsol-1/2, by VASP, on the structure that r²SCAN gave: 4.82 eV, indirect, from the zone-boundary point k = (0, 0.5, 1) to a point near k = (0.33, 0.33, 0). The least direct gap is 4.98 eV, at a point near k = (0.25, 0.36, 0.84). Here k is in the reciprocal axes of the conventional cell.", "In plain PBEsol, the valence top's projection on the atoms' orbitals is 55% Cl p, 27% Sn s and 12% F p. F 2p held at least a quarter of the top at a later stage, once another shell had been corrected. Half an electron was taken from each of Cl 3p, Sn 5s and F 2p.", "The radii were scanned on a coarser k-mesh, where plain PBEsol gives a gap of 3.17 eV. Each shell was scanned with the other kept shells corrected. With Cl 3p's potential cut off at 1.57, 1.84 and 2.15 Å, the gap is 4.56, 4.81 and 4.70 eV, against 3.29 without it, so 1.89 Å was taken, at the peak of a curve through those. With Sn 5s's potential cut off at 1.18, 1.38 and 1.62 Å, the gap is 4.59, 4.81 and 4.71 eV, against 4.05 without it, so 1.43 Å was taken, at the peak of a curve through those. With F 2p's potential cut off at 1.11, 1.29 and 1.51 Å, the gap is 4.76, 4.82 and 4.76 eV, against 4.06 without it, so 1.30 Å was taken, at the peak of a curve through those.", "With the correction, the projection is 43% Cl p, 38% Sn s and 13% F p at the valence top, and 73% Sn p and 13% F p at the conduction bottom.", "Band gap in r²SCAN itself, by our DFT code in the ground state: 3.66 eV, indirect, from the zone-boundary point k = (0, 0.5, 1) to a point near k = (0.32, 0.33, 1.12)."]}, "run_times": {"this_calculation": ["VASP, PBEsol-1/2 ground state and band-edge search, with the coarser runs that choose the correction (24 atoms, 32 k-points): 28 min on 16 vCPUs (AMD EPYC)."]}}